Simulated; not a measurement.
{"formula": "Ca2VWO6", "space_group": "P2_1/c", "property": "band gap and magnetic moments under pressure", "method": {"name": "r²SCAN+U (U = 1 eV on V and 3 eV on W), from cells of slightly less and more volume with the shape and atoms relaxed, at 0 K", "program": "dft", "known_error": "In our tests of r²SCAN on nine mostly stiff crystals without moments, the gap's dE/d ln V was on average 1.0 eV from the measured one and its dE/dP 7 meV per GPa, though a soft crystal's error per GPa can be many times that, and those tests say nothing of a magnet's slopes."}, "notes": ["The slopes leave out spin–orbit coupling, which can change them.", "The remaining notes are on the crystal's structure and ground state.", "In our tests on oxides, the gap in r²SCAN with a U missed measured ones by 0.5 eV on average, and was about as often too wide as too narrow.", "r²SCAN+U can choose the wrong magnetic order, or give one to a crystal that really has none."], "caution": "The crystal's structure or ground state is in some doubt; see the notes after the results.", "values": {"gap_slope_with_pressure_meV_per_GPa": -19.7, "gap_slope_with_log_volume_eV": 3.11, "least_direct_gap_slope_with_log_volume_eV": 3.8, "log_moment_slope_with_log_volume": 0.38, "hydrostatic_bulk_modulus_GPa": 158}, "structure": {"cell": {"a": 5.411, "b": 5.575, "c": 9.422, "beta": 124.83}, "sites": [["Ca", "4e", 0.2368, 0.0518, 0.7482], ["V", "2a", 0, 0, 0], ["W", "2d", 0.5, 0, 0.5], ["O", "4e", 0.1685, 0.1943, 0.4571], ["O", "4e", 0.2606, 0.7151, 0.4518], ["O", "4e", 0.3469, 0.0274, 0.259]], "relaxed_in": "r²SCAN+U (U = 1 eV on V and 3 eV on W)", "starting_structure": "a calculated one from the Materials Project"}, "ground_state": {"method": "r²SCAN+U", "program": "dft", "energy_above_hull_meV_per_atom": 2, "band_gap_eV": 0.9, "band_gap_with_spin_orbit_eV": 0.81, "magnetic_order": "antiferromagnetic"}, "notes_on_the_results": {"notes": ["With 2% less and more volume (steps of 0.02 in ln V), and the shape and atoms relaxed, in the same magnetic order, the pressure changes by +3.31 and −3.00 GPa, which is a bulk modulus of 158 GPa. Each 1% of volume changes a by 0.34%, b by 0.33% and c by 0.34%, and the angles too.", "The r²SCAN+U gap changes by −65 meV when squeezed and by +59 meV when stretched, so dE/d ln V is 3.11 eV and dE/dP is −19.7 meV per GPa.", "The least direct gap changes by −74 meV when squeezed and by +78 meV when stretched, so its dE/d ln V is 3.80 eV and its dE/dP is −24.1 meV per GPa.", "The integral of the spin density's size, which is 0.29 μB per atom, changes by −0.78% when squeezed and by +0.73% when stretched, so d ln m/d ln V is 0.38.", "The remaining notes are on the crystal's structure and ground state.", "The lowest calculated mixture of competing phases rests on the fitted energy of W, with which that metal's compounds are usually off by 0.1 eV for each of its atoms, and seldom by over 0.3. Alloys and other metal-rich compounds of W are left out in r²SCAN+U, and one of them might lower the mixture."]}, "run_times": {"this_property": ["r²SCAN+U relaxation in a fixed cell, 7 runs (20 atoms, 168 k-points, spin-polarised): from 42 s (2 steps) to 80 s (4 steps) on 16 vCPUs (AMD EPYC), summing to 7.9 min.", "r²SCAN+U single point with band energies, 3 runs (20 atoms, 168 k-points, spin-polarised): from 32 s (bands at 63 k-points) to 51 s (bands at 101 k-points) on 16 vCPUs (AMD EPYC), summing to 2.0 min.", "Together these used 2.6 vCPU-hours."]}}